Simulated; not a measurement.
{"formula": "Ti3GeC", "space_group": "Cmcm", "property": "optical response and colour of a metal", "method": {"name": "r²SCAN", "program": "dft", "known_error": "In our tests on 21 metals, its reflectance near 633 nm missed the measured one by 4 percentage points in the median, but by 19 to 28 in copper, TiN and AuAl₂, and in an earlier test by 38 in VN."}, "notes": ["The spectrum is that of independent particles, without local fields or spin–orbit coupling. The free electrons' damping isn't calculated, but taken as 0.1 eV. The transitions between bands are smeared by 0.1 eV, and their lifetimes, which would smooth peaks and dips, are left out.", "A reflectance is a flat surface's at normal incidence, and the colour is that of its mirror reflection in daylight. They and ε are means over polarisations. The film is free-standing and has that mean ε, and the sunlight is AM1.5G. The sphere is far smaller than the wavelength, and a value for a range is a mean over photon energy.", "The lowest plasmon is taken as the first energy at which ε₁ rises through zero with an ε₂ under 2, or under 5 if that zero is sharp. The strongest peak of energy loss can lie far higher. Over 8 eV ε₁ often grazes zero, so the plasmon can be many eV wide, and another zero could have counted. Its energy hasn't been tested against measurement."], "values": {"unscreened_plasma_energy_of_free_electrons_eV": 3.8, "least_unscreened_plasma_energy_over_polarisations_eV": 2.71, "polarisation_of_plasmon_and_onset": "along a", "lowest_plasmon_eV": 19.78, "interband_onset_eV": null, "reflectance_percent": {"450 nm": 47, "550 nm": 45, "633 nm": 47, "650 nm": 48}, "permittivity_at_633_nm": {"ε1": 4.3, "ε2": 17}, "interband_ε2": {"0.5 eV": 39, "0.75 eV": 20, "1 eV": 19, "1.25 eV": 21, "1.5 eV": 20, "2 eV": 16, "3 eV": 14, "5 eV": 12}, "colour_CIELAB": {"L*": 73, "a*": 0, "b*": -1, "C*": 1}, "sunlight_absorbed_by_an_opaque_piece_percent": 49, "daylight_through_a_10_nm_film_percent": 27, "width_of_hyperbolic_range_eV": 0.0, "absorption_of_a_small_sphere_in_water_um2_per_um3": {"400 to 700 nm": 14, "700 to 1350 nm": 6.0}, "mean_interband_ε2_from_800_to_2500_nm": 22}, "structure": {"cell": {"a": 3.187, "b": 10.52, "c": 8.26}, "sites": [["Ti", "4c", 0, 0.0466, 0.25], ["Ti", "8f", 0, 0.3718, 0.0457], ["Ge", "4c", 0, 0.7484, 0.25], ["C", "4a", 0, 0, 0]], "relaxed_in": "r²SCAN", "starting_structure": "a calculated one from the Alexandria database"}, "ground_state": {"method": "r²SCAN", "program": "dft", "energy_above_hull_meV_per_atom": 0, "magnetic_order": "none"}, "notes_on_the_results": {"notes": ["The free electrons' plasma energy is 3.80 eV (5.1 along a, 2.7 along b and 3.1 along c). The plasmon is given for light polarised along a, where the crystal conducts best. That polarisation's ε₁ first rises through zero at 1.63 eV, but with an ε₂ of 15 that is too damped to count as a plasmon. The lowest zero that is sharp, or has little loss, is the plasmon at 19.78 eV.", "For light polarised along a, the ε₂ of the transitions between bands is already over 1 at 0.3 eV, the lowest energy that is looked at, so no onset is given. A clear window, in which it stays under 1 just above the plasmon, is looked for only where the plasmon lies under 5 eV.", "At 633 nm, depending on the polarisation, it reflects 44% along a, 48% along b and 49% along c, a contrast of 5 points.", "The absorption of a small sphere of it in water has no strong, clear peak between 0.5 and 5 eV, but rises to 39 μm² per μm³ by 5 eV. The sphere's plasmon needs ε₁ near −3.5 and a small ε₂.", "From 0.72 eV to 1.63 eV, ε₁ is negative for one polarisation and positive for another, and that is the widest of several such stretches. But to count as hyperbolic it has to be larger in size than ε₂ in both, and no such range is 0.05 eV wide. Within that stretch it comes nearest at 1.01 eV, where ε is −9.3 + 18i along a, 8.7 + 23i along b and 11 + 21i along c."]}, "run_times": {"this_property": ["r²SCAN single point with independent-particle optics (10 atoms, 432 k-points, 74 empty bands, k·p interpolation between the k-points): 18 min on 4 vCPUs (AMD EPYC)."]}}